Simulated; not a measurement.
{"formula": "Y5Al2Sb", "space_group": "I4/mcm", "property": "surface energy and work function", "of": {"face": "(1 0 1)", "terminations": ["Y, with Y at 0.11 Å and Al at 0.87 Å beneath it as cut", "Y, with Al at 0.75 Å beneath it as cut"]}, "method": {"name": "r²SCAN on a slab", "program": "dft", "known_error": "In our r²SCAN tests on four faces of Fe and Ni, work functions were 0.25 to 1.0 eV too low, and Fe's mean surface energy matched measurement; other magnets' are untested."}, "notes": ["The slab was started in the crystal's magnetic order, and no other was tried at the face.", "The surface stress is rough: in our test on one face of a metal, it went from 0.8 to 1.9 N/m with the mesh and the thickness.", "The cut parts a slightly buckled plane of atoms, and a face that ends in the whole plane can have very different values.", "The cut breaks 19.0 Y–Y (3.45 to 3.85 Å), 9.5 Y–Al (3.07 to 3.15 Å), 7.9 Y–Sb (3.31 to 3.41 Å) and 1.6 Al–Al (2.85 Å) bonds per nm², for the two new faces together.", "The slab's two sides differ, so its energy and stress are their means, and any pair of numbers is in the order of the terminations.", "The slab is bare and stoichiometric. A learned potential (PET-OMat) chose its cut and starting positions, from which r²SCAN relaxed it, with its middle held. A reconstruction may have been missed, and no other thickness was tried.", "The values leave out spin–orbit coupling."], "caution": "Some of these results are doubtful; see the notes after them.", "structure": {"cell": {"a": 7.991, "c": 13.643}, "sites": [["Y", "4c", 0, 0, 0], ["Y", "16l", 0.163, 0.663, 0.1463], ["Al", "8h", 0.3738, 0.8738, 0], ["Sb", "4a", 0, 0, 0.25]], "relaxed_in": "r²SCAN", "starting_structure": "a calculated one from the Alexandria database", "slab": {"atoms": 32, "thickness_A": 13.8, "surface_cell": {"a": 7.99, "b": 8.86, "gamma": 116.8}}}, "values": {"mean_surface_energy_J_per_m2": 1.19, "work_function_eV": [2.89, 2.98], "mean_tensile_surface_stress_averaged_over_directions_N_per_m": 0.7, "outer_atoms_move_out_from_slab_middle_A": [{"Y": -0.18}, {"Y": -0.33}]}, "ground_state": {"method": "r²SCAN", "program": "dft", "energy_above_hull_meV_per_atom": 21, "magnetic_order": "ferromagnetic", "kind_of_order_is_decided_in_this_method": false}, "notes_on_the_results": {"notes": ["The final run, on a finer mesh than the relaxation's, leaves forces of up to 0.11 eV/Å, so the moves are rough.", "Another cut of this face gives 1.18 J/m².", "The remaining notes are on the crystal's structure and ground state.", "The crystal lies 21 meV per atom above another structure of this formula, one from our own calculations in space group Cmcm.", "The magnetic order is undecided, since the lowest states are too close to rank with confidence. DFT often gives a metal weak moments that the real one lacks, so this one's may not be real."]}, "run_times": {"this_property": ["The learned potential PET-OMat, first guess at the structure, which DFT may not use (16 atoms): 6 s on 4 vCPUs (Intel Xeon).", "The learned potential PET-OMat, screening and relaxations of candidate slabs, 3 runs (at most 96 atoms): from 47 s (1 face) to 3.2 min (13 faces) on 16 vCPUs (Intel Xeon), summing to 4.9 min.", "r²SCAN relaxation in a fixed cell, 6 runs (spin-polarised, cell with vacuum): from 96 s (32 atoms, 25 k-points, 5 steps) to 9.5 min (64 atoms, 15 k-points, 6 steps) on 16 vCPUs, summing to 31 min.", "r²SCAN single point, 12 runs (spin-polarised): from 78 s (16 atoms, 490 k-points) to 11 min (64 atoms, 28 k-points, cell with vacuum) on 16 vCPUs, summing to 64 min.", "Together these used 27 vCPU-hours.", "These runs were for 6 cuts of its faces together."]}}